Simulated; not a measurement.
{"formula": "Ba(ClO4)2", "space_group": "Fddd", "property": "Seebeck coefficient against doping and temperature", "of": {"carriers": "holes"}, "method": {"name": "Boltzmann equation at a constant relaxation time, on r²SCAN's bands with spin–orbit coupling", "program": "The DFT code and BoltzTraP2 26.3.1", "known_error": "In our only tests with gaps over 1 eV in r²SCAN, on three oxides and TiCoSb, whose gaps reach 2.2 eV, it fell short of all 14 measured coefficients, typically by a third."}, "notes": ["BoltzTraP2 interpolated the bands from 60 k-points that symmetry leaves distinct, and misses further points near the edges by about 2 meV.", "Each mass is that of one parabolic band with as many holes and the same conductivity or Seebeck coefficient.", "While one sign of carrier conducts, the coefficient depends on how the relaxation time changes with energy, and not on its length. The second set of values has scattering in proportion to the density of states, which in doped crystals missed measurements by more, nearly always falling short, and sometimes had the wrong sign.", "Doping only moves the Fermi level in the static crystal's bands, which is crude at 10²¹ per cm³. Phonon drag and polarons are left out, and whether the crystal can be so doped or so heated isn't calculated.", "The remaining notes are on the crystal's structure and ground state.", "The gap in r²SCAN is typically 20 to 30% too narrow, by our tests."], "caution": "Some of these results are doubtful; see the notes after them.", "values": {"net_doping_per_cm3": [1e+18, 1e+19, 1e+20, 1e+21], "seebeck_coefficient_microvolt_per_K": {"300 K": [786, 588, 390, 194], "600 K": [842, 643, 445, 246], "900 K": [871, 672, 474, 275]}, "seebeck_coefficient_with_scattering_by_density_of_states_microvolt_per_K": {"300 K": [744, 545, 348, 159], "600 K": [816, 618, 419, 222], "900 K": [853, 654, 456, 258]}, "seebeck_coefficient_by_axis_microvolt_per_K": {"a": {"300 K": [783, 584, 386, 190], "600 K": [842, 644, 445, 247], "900 K": [873, 675, 476, 278]}, "b": {"300 K": [786, 588, 390, 192], "600 K": [834, 636, 437, 238], "900 K": [860, 661, 463, 263]}, "c": {"300 K": [860, 662, 468, 297], "600 K": [922, 724, 525, 325], "900 K": [940, 741, 543, 343]}}, "conductivity_over_relaxation_time_1e18_per_ohm_m_s": {"300 K": [0.0033, 0.033, 0.33, 3.1], "600 K": [0.0023, 0.023, 0.23, 2.1], "900 K": [0.0017, 0.017, 0.17, 1.6]}, "conductivity_over_relaxation_time_by_axis_1e18_per_ohm_m_s": {"a": {"300 K": [0.0045, 0.045, 0.44, 4.2], "600 K": [0.003, 0.03, 0.3, 2.8], "900 K": [0.0022, 0.022, 0.22, 2.1]}, "b": {"300 K": [0.0053, 0.052, 0.52, 5.0], "600 K": [0.0035, 0.035, 0.35, 3.3], "900 K": [0.0025, 0.024, 0.24, 2.3]}, "c": {"300 K": [0.00023, 0.0023, 0.023, 0.23], "600 K": [0.00031, 0.0031, 0.032, 0.32], "900 K": [0.00033, 0.0033, 0.033, 0.33]}}, "fermi_level_below_the_valence_band_top_eV": {"300 K": [-0.18, -0.12, -0.06, 0.01], "600 K": [-0.41, -0.29, -0.17, -0.05], "900 K": [-0.66, -0.48, -0.31, -0.12]}, "conductivity_mass_in_electron_masses": {"300 K": [8.5, 8.5, 8.6, 9.0], "600 K": [12, 12, 12, 13], "900 K": [17, 17, 17, 18]}, "seebeck_mass_in_electron_masses": {"300 K": [9.7, 9.7, 9.6, 9.1], "600 K": [7.4, 7.4, 7.4, 7.1], "900 K": [6.2, 6.2, 6.2, 6.0]}, "highest_power_factor_over_relaxation_time_1e10_W_per_m_K2_s": {"300 K": 12, "600 K": 13, "900 K": 12}, "doping_at_that_power_factor_per_cm3": {"300 K": 1e+21, "600 K": 1e+21, "900 K": 1e+21}, "seebeck_coefficient_at_that_power_factor_microvolt_per_K": {"300 K": 194, "600 K": 246, "900 K": 275}, "gap_of_these_bands_eV": 6.72}, "structure": {"origin_choice": 2, "cell": {"a": 7.28, "b": 11.703, "c": 14.398}, "sites": [["Ba", "8a", 0.125, 0.125, 0.125], ["Cl", "16f", 0.125, 0.4283, 0.125], ["O", "32h", 0.0318, 0.2478, 0.8557], ["O", "32h", 0.0877, 0.3534, 0.2042]], "relaxed_in": "r²SCAN", "starting_structure": "a measured one from the Crystallography Open Database"}, "ground_state": {"method": "r²SCAN", "program": "dft", "energy_above_hull_meV_per_atom": 81, "magnetic_order": "none"}, "notes_on_the_results": {"notes": ["The holes are so heavy that they may hop rather than move in bands, which the calculation assumes.", "The bands have a gap of 6.72 eV, against a gap of 6.71 eV without spin–orbit coupling.", "Within 0.3 eV of their top, the valence bands have maxima at Γ (one valley), at Γ (one valley, 0.02 eV lower), at Γ (one valley, 0.10 eV lower), at the zone-boundary point k = (0, 0, 1) (one valley, 0.17 eV lower) and further off at other points. Here k is in the reciprocal axes of the conventional cell. Valleys with a barrier of under 15 meV between them count as one.", "The values without an axis are for grains of all orientations side by side. It can conduct under 5% as well along c as it does at best, so the coefficient there is of little use.", "The highest power factor is sought among the dopings of 10¹⁷ to 10²¹ per cm³ that give the coefficient the carriers' own sign, and leave the Fermi level within 0.5 eV of the gap. At 300, 600 and 900 K it is still rising at one of those limits."]}, "run_times": {"this_property": ["r²SCAN+SOC single point with band energies, 3 runs (22 atoms, 32 k-points): from 9 s (bands at 4 k-points) to 44 s (bands at 30 k-points) on 16 vCPUs, summing to 76 s.", "BoltzTraP2, band interpolation and Boltzmann transport (22 atoms, 20 bands, 60 irreducible k-points): 6 s on 4 vCPUs (AMD EPYC).", "BoltzTraP2, band interpolation and search for valleys (22 atoms, 20 bands, 60 irreducible k-points): 2 s on 4 vCPUs (AMD EPYC).", "Together these used 21 vCPU-minutes."]}}